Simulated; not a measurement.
{"formula": "Cu2PtO5", "space_group": "C2/c", "property": "relaxed structure and formation energy", "method": {"name": "r²SCAN+U (U = 3 eV on Cu)", "program": "our DFT code", "known_error": "On oxides, oxysalts and halides of mono- and divalent Cu in our tests, each left out of the fit of its elements' energies, it missed measured formation enthalpies by 0.02 eV per atom on average. Its competing phases and elements may have used any of our builds. Put on one zero, their energies agreed within 0.13 meV per atom in nine of ten, but about one magnetic run in fifty ended in another state."}, "notes": ["A learned potential took the relaxation's first steps, and DFT finished it. No distortion of lower symmetry was looked for, except any that an order of spins or orbitals brings, so the crystal may be unstable against one.", "The values with spin–orbit coupling rest on a further run, with no atom moved and the spins started along c. All the others leave it out. In our tests on six compounds, our DFT code and VASP differed by 0.01 eV per atom on average in the coupling's effect on the formation energy.", "The hull is built from a list of measured and predicted phases of these elements, in the same method. Most of those were relaxed by a learned potential and then loosely by DFT, which in a few left the potential's cell as it was.", "The energies of the metals with a U, and of O₂, F₂ and Cl₂, each have a shift that is fitted to measured formation enthalpies.", "A label such as O1 counts that element's sites, in the structure's order.", "The formation energy is relative to Cu's fitted energy, fcc Pt and O₂'s fitted energy.", "Our list of phases has no other structure of this formula, so none was compared.", "r²SCAN+U can choose the wrong magnetic order, or give one to a crystal that really has none."], "caution": "Some of these results are doubtful; see the notes after them.", "values": {"formation_energy_eV_per_atom": -0.567, "energy_above_hull_meV_per_atom": 111, "band_gap_eV": 0.0, "states_at_fermi_level_per_eV_per_atom": 0.13, "unenhanced_sommerfeld_coefficient_mJ_per_K2_per_mol_of_atoms": 0.31, "density_g_per_cm3": 7.97, "volume_Å3_per_atom": 10.47, "magnetic_order": "antiferromagnetic", "kind_of_order_is_decided_in_this_method": true, "net_moment_μB_per_formula_unit": 0.0, "formation_energy_with_spin_orbit_eV_per_atom": -0.58, "band_gap_with_spin_orbit_eV": 0.0, "states_at_fermi_level_with_spin_orbit_per_eV_per_atom": 0.14, "dimensions_of_bonding": 3, "is_polar": false, "nearest_neighbours_Å": {"Cu–O": 1.89, "Pt–O": 1.92}, "neighbours": {"Cu": "6 O at 1.89 to 2.25 Å [CuO₆ octahedron, uneven bonds, angles 76 to 103°]", "Pt": "6 O (2 at 1.92, 2 at 2.00 and 2 at 2.02 Å) [PtO₆ octahedron, angles 82 to 98°]", "O1": "2 Pt at 2.00 Å (123° apart) and 2 Cu at 2.25 Å", "O2": "3 Cu (1 at 2.00, 1 at 2.02 and 1 at 2.04 Å) and 1 Pt at 2.02 Å", "O3": "2 Cu at 1.89 and 2.00 Å and 1 Pt at 1.92 Å"}, "shortest_distances_of_other_pairs_Å": {"Cu–Cu": 2.68, "Cu–Pt": 2.97, "Pt–Pt": 3.5}, "lowest_mixture_of_other_formulas": [{"formula": "CuO", "space_group": "C2/c", "share_of_atoms": 0.5, "formation_energy_eV_per_atom": -0.813, "structure_is_from": "the Materials Project"}, {"formula": "PtO2", "space_group": "Pnnm", "share_of_atoms": 0.375, "formation_energy_eV_per_atom": -0.724, "structure_is_from": "the Materials Project"}, {"formula": "O2", "share_of_atoms": 0.125}], "energy_above_that_mixture_meV_per_atom": 111}, "structure": {"cell": {"a": 9.696, "b": 5.295, "c": 7.008, "beta": 111.4}, "sites": [["Cu", "8f", 0.1265, 0.479, 0.2142], ["Pt", "4a", 0, 0, 0], ["O", "4e", 0, 0.8194, 0.25], ["O", "8f", 0.0783, 0.3363, 0.4492], ["O", "8f", 0.1914, 0.1444, 0.146]], "relaxed_in": "r²SCAN+U (U = 3 eV on Cu)", "before_relaxation": {"source": "a calculated one from the Alexandria database", "space_group": "C2/c", "cell": {"a": 9.785, "b": 5.382, "c": 7.112, "beta": 112.18}, "sites": [["Cu", "8f", 0.1294, 0.4774, 0.2158], ["Pt", "4a", 0, 0, 0], ["O", "4e", 0, 0.8223, 0.25], ["O", "8f", 0.0719, 0.3393, 0.4464], ["O", "8f", 0.1957, 0.149, 0.1524]]}}, "notes_on_the_results": {"notes": ["The states at the Fermi level are averaged over about 0.1 eV. Its bands overlap so little that this average may be what gives it most of them, so they and the Sommerfeld coefficient are only rough.", "Through its 6 O, Cu shares a face with 1 Cu, edges with 1 Cu and 2 Pt, and corners with 4 Cu (Cu–O–Cu 122 to 127°) and 3 Pt. Through its 6 O, Pt shares edges with 4 Cu, and corners with 6 Cu and 2 Pt (Pt–O–Pt 123°).", "In its magnetic order, a distortion strains the crystal by up to 2.1% and shifts atoms by up to 0.07 Å, which is averaged out in the structure that is given. Before that averaging, half of Cu has 6 O (5 at 1.88 to 2.06 and 1 at 2.35 Å) and half has 6 O at 1.90 to 2.14 Å.", "Occupations of the d shells' natural orbitals, out of 1 for each spin, with U = 3 eV on Cu: half of Cu, majority 0.99 × 3, 0.98, 0.97 and minority 1.00, 0.99 × 2, 0.95, 0.38; half of Cu, majority 1.00, 0.99 × 3, 0.98 and minority 0.99 × 3, 0.62, 0.57.", "The electrons with a U may settle in several states, and this is the lowest that a search found in this cell.", "Any gap is under 0.05 eV, as the valence and conduction bands touch or nearly do.", "With spin–orbit coupling any gap is at most 0.03 eV.", "The crystal comes out as a metal with its U, which suits insulators: a U favours moments, and an order of charges or orbitals that would open a gap can be missed."]}, "run_times": {"relaxation_and_ground_state": ["The learned potential PET-MAD, first guess at the structure, which DFT may not use (16 atoms): 15 s on 4 vCPUs (AMD EPYC).", "Our DFT code, r²SCAN+U single point, 3 runs (16 atoms): from 14 s to 16 s (both of those: 60 k-points, spin-polarised) on 4 vCPUs (AMD EPYC), summing to 45 s.", "Our DFT code, r²SCAN+U single point, 30 runs (spin-polarised): from 7 s (32 atoms, 18 k-points, light settings) to 91 s (32 atoms, 270 k-points) on 16 vCPUs (AMD EPYC), summing to 10 min.", "Our DFT code, r²SCAN+U search for the lowest filling of the orbitals, 3 runs (spin-polarised, light settings): from 27 s (32 atoms, 8 k-points) to 84 s (16 atoms, 18 k-points) on 4 vCPUs (AMD EPYC), summing to 3.2 min.", "Our DFT code, r²SCAN+U relaxation, 4 runs (spin-polarised): from 40 s (16 atoms, 245 k-points, 7 steps) to 2.1 min (32 atoms, 120 k-points, 10 steps) on 16 vCPUs (AMD EPYC), summing to 5.2 min.", "Our DFT code, r²SCAN+U single point with band energies, 3 runs (32 atoms, 270 k-points, spin-polarised): from 74 s (bands at 22 k-points) to 1.9 min (bands at 370 k-points) on 16 vCPUs (AMD EPYC), summing to 4.4 min.", "Our DFT code, r²SCAN+U single point with density of states (32 atoms, 60 k-points, 480-point k-mesh for the density of states, spin-polarised): 70 s on 16 vCPUs (AMD EPYC).", "Our DFT code, r²SCAN+U+SOC single point with density of states (32 atoms, 60 k-points, 480-point k-mesh for the density of states): 37 min on 16 vCPUs (AMD EPYC).", "Our DFT code, r²SCAN+U+SOC single point with band energies (32 atoms, 60 k-points, bands at 15 k-points): 1.9 min on 16 vCPUs (AMD EPYC).", "Together these used 16 vCPU-hours."]}}